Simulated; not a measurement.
{"material": "amorphous SiO₂/largely crystalline HfO₂ with an oxide layer of 75% Ge and 25% Be", "family": "dipole layers between amorphous silica and largely crystalline hafnia", "design": {"dopant": "Ge", "codopant": "Be", "share": 25}, "added_cations_1e14_per_cm2": {"Be": 1.81, "Ge": 5.44}, "method": "Learned potentials made this structure. NEP89 quenched the two films, and PET-MAD relaxed them, and then, with every mass set to 25 u, melted the middle of the stack at 5000 K, held it at 3200 K for 4.5 ps, cooled it to 1400 K in 9 ps and then to 100 K, and relaxed it. r²SCAN at 500 eV (PAW, Γ point, dipole correction) then relaxed it for up to 12 steps, towards 0.12 eV/Å. Atoms tagged 0 stayed where the potentials put them, and those tagged 2 moved as one body. The undoped stacks' and crystalline oxides' values were calculated beforehand in the DFT code, with the same PAW files. A threshold shift is the vacuum step of a blank, which is the same stack with a layer of HfO₂, less this stack's.", "check_against_measurements": "This method missed its check: for six elements, differences between mean shifts were 0.32 V off, where 0.25 was allowed and predicting no change gives 0.44. That supports a large change's direction, and not its size. The other quantities are unchecked. No measured shift was compared for Be. No measured shift was compared for Ge.", "limits": "There is no silicon channel, gate metal or fixed charge, and the layer was put at the interface by hand. The potentials have no explicit long-range electrostatics. PET-MAD's energies favour large dipoles more than r²SCAN's do, so it probably exaggerates differences between layers. The slab's free faces can set its gap. The melt's height is fixed by an assumed volume for each oxide, which the added thickness mostly repeats.", "note": "This is one small glass. Its step scatters from glass to glass by 0.6 to 1.2 V, depending on the layer, so only the mean of many is a prediction. A state's shares are as the DFT code divides it among the atoms, and another division would give other shares.", "zero_of_the_shifts": "The blank only adds HfO₂ to HfO₂, which should shift nothing, yet its vacuum step lies 0.26 ± 0.05 V from that of the stack with no layer, for an unknown cause. So the zero of these shifts is unsure by about that much, and those from the blank were mostly more negative than the measured ones. This layer's mean shift is negative from the blank and positive from the stack with no layer, so the calculation doesn't show which way it moves a threshold.", "threshold_shift_of_all_cells_V": {"mean": -0.013, "standard_error": 0.083, "cells": 125, "mean_from_the_stack_with_no_layer": 0.26}, "r2SCAN": {"vacuum_step_hafnia_less_silica_eV": -1.601, "slab_gap_eV": 4.136, "highest_filled_state_shares": {"O": 0.94, "Si": 0.0, "Hf": 0.05, "Ge": 0.0, "Be": 0.0}, "lowest_empty_state_shares": {"O": 0.58, "Si": 0.03, "Hf": 0.13, "Ge": 0.25, "Be": 0.0}, "threshold_shift_V": 0.834, "largest_force_left_eV_per_angstrom": 0.1, "dopants": {"Be": {"effective_coordination_number": 3.26, "oxygen_bond_angstrom": 1.568, "share_of_its_oxygens_on_Si": 0.57, "share_of_its_oxygens_on_Hf": 0.43}, "Ge": {"effective_coordination_number": 4.21, "oxygen_bond_angstrom": 1.783, "share_of_its_oxygens_on_Si": 0.27, "share_of_its_oxygens_on_Hf": 0.55}}, "Si_O_Si_bridges": 40, "oxygens_on_one_Si": 16, "O_O_bonds": 0}, "structure_from_the_learned_potentials": {"cell_angstrom": [10.5, 10.5, 29.0], "elements": "O Si Si O O Si Si O O Si O O O O O O Si Si O O O O O Si O O O O O Si O O Si Si Si O O O O O Si O Si O O Si O Si O O O O O O Si Si Si O Si O Si O O O O O Si Si Si O O O O O Hf O O O O O Hf O Hf O Hf O O O O Hf O O O O O Hf O Hf Hf O Hf O O Hf Hf O O O O Hf O O Hf O O Hf Hf O Hf Hf O Hf Hf O O O Hf O O O O Hf O Hf O O Hf Hf O O O O O O Ge Ge Ge O Ge O O O O O O O O O Ge O Ge Be Be O O O", "tags": "1000100101101101111100110000111110100111001011001001100111001011001001112222122121212212112222211222212112121122122112121111112121122112221111111111111111111111111111", "positions_angstrom": [[1.428, 2.586, 11.096], [0.858, 0.258, 6.793], [0.683, 7.931, 6.445], [0.767, 7.976, 8.076], [4.996, 2.621, 12.234], [5.648, 7.048, 6.7], [1.409, 3.101, 6.858], [3.821, 5.868, 12.733], [6.904, 7.275, 5.648], [2.085, 0.703, 14.492], [1.468, 7.453, 12.651], [8.52, 2.298, 8.321], [4.546, 0.154, 11.413], [7.657, 3.965, 15.575], [2.857, 6.079, 8.165], [2.146, 8.552, 15.993], [0.907, 6.01, 12.036], [4.926, 1.594, 10.918], [8.565, 7.93, 11.323], [1.792, 9.074, 10.584], [10.346, 3.455, 6.6], [1.143, 9.414, 5.911], [1.91, 2.124, 13.69], [8.471, 9.261, 10.451], [4.306, 6.373, 6.044], [8.108, 4.556, 7.099], [7.948, 8.412, 7.732], [8.141, 2.042, 5.848], [8.424, 10.416, 11.562], [7.571, 2.552, 9.643], [9.824, 5.782, 12.172], [1.369, 6.115, 10.459], [4.582, 6.928, 11.79], [8.178, 8.204, 6.112], [7.311, 2.464, 16.053], [1.36, 10.481, 8.316], [1.685, 6.778, 5.917], [3.729, 1.938, 9.87], [6.954, 9.332, 9.749], [3.945, 8.42, 12.288], [8.206, 0.493, 6.401], [6.148, 6.028, 7.848], [8.518, 2.687, 12.54], [6.993, 0.261, 7.496], [1.522, 4.644, 12.719], [2.253, 8.818, 12.166], [1.627, 2.932, 8.445], [8.802, 3.104, 6.924], [9.838, 9.449, 9.614], [5.395, 8.51, 7.429], [6.852, 3.969, 9.35], [8.568, 2.688, 10.916], [3.979, 6.794, 10.306], [9.749, 0.4, 6.915], [2.838, 5.842, 6.571], [2.444, 2.901, 9.859], [7.784, 10.299, 13.054], [6.15, 6.713, 11.863], [6.639, 9.308, 8.164], [1.596, 1.596, 6.225], [1.11, 3.068, 12.629], [2.412, 4.269, 6.285], [6.296, 9.746, 13.176], [6.342, 1.601, 10.081], [9.667, 7.594, 5.922], [8.064, 9.692, 5.406], [2.802, 5.841, 9.741], [0.899, 9.18, 9.166], [7.376, 5.182, 8.416], [8.296, 5.982, 9.463], [10.032, 2.951, 12.999], [3.168, 4.327, 10.073], [4.607, 6.559, 21.782], [4.277, 8.308, 23.593], [3.128, 10.059, 23.167], [7.086, 4.809, 23.547], [6.864, 4.786, 17.815], [9.53, 8.312, 23.59], [7.129, 10.062, 21.588], [2.138, 10.024, 13.27], [0.465, 1.309, 22.061], [3.311, 6.446, 17.572], [5.722, 4.808, 22.069], [8.349, 8.278, 19.773], [3.132, 3.058, 23.165], [1.834, 4.814, 23.543], [3.907, 3.25, 17.755], [7.134, 6.553, 21.586], [5.334, 10.094, 17.758], [6.949, 9.942, 19.456], [4.605, 3.059, 21.774], [4.603, 10.062, 21.783], [9.856, 6.562, 21.778], [1.832, 1.309, 23.533], [9.529, 4.814, 23.594], [2.034, 10.042, 19.49], [3.135, 8.386, 19.374], [8.385, 6.559, 23.17], [5.72, 1.311, 22.072], [9.527, 1.305, 23.589], [8.383, 3.06, 23.175], [3.189, 4.893, 19.606], [1.879, 3.063, 21.581], [2.209, 2.928, 19.348], [4.672, 5.047, 18.223], [7.135, 3.06, 21.589], [0.924, 1.304, 19.984], [9.855, 3.063, 21.785], [0.818, 2.859, 17.937], [10.022, 1.206, 17.537], [9.849, 10.059, 21.772], [7.088, 8.309, 23.539], [9.758, 8.4, 18.361], [1.879, 10.056, 21.58], [1.884, 6.559, 21.581], [7.122, 3.168, 19.373], [7.246, 6.568, 19.431], [4.274, 1.314, 23.593], [5.186, 8.257, 16.75], [3.131, 6.558, 23.168], [5.721, 6.901, 18.014], [4.482, 1.35, 17.125], [2.123, 6.704, 19.46], [7.355, 3.856, 12.884], [9.879, 8.674, 16.275], [8.719, 10.322, 18.4], [0.47, 4.813, 22.066], [6.451, 2.231, 17.465], [1.836, 8.311, 23.537], [5.823, 4.784, 19.947], [0.629, 8.284, 19.939], [8.383, 10.058, 23.169], [7.085, 1.313, 23.548], [8.04, 6.123, 11.402], [5.928, 8.326, 20.014], [4.276, 4.805, 23.588], [0.469, 8.313, 22.062], [5.717, 8.31, 22.069], [8.464, 6.847, 17.781], [6.25, 1.339, 19.932], [9.72, 4.68, 17.094], [8.981, 2.541, 18.826], [6.078, 2.039, 15.008], [0.754, 9.974, 17.883], [1.994, 6.902, 16.443], [8.435, 8.267, 15.333], [5.82, 3.215, 13.66], [4.826, 4.288, 14.67], [9.895, 4.145, 18.743], [0.843, 0.408, 15.518], [3.42, 0.827, 15.493], [0.704, 4.672, 19.82], [8.506, 4.822, 19.749], [8.667, 1.594, 16.175], [7.953, 1.412, 13.366], [2.255, 5.691, 15.196], [4.66, 7.114, 15.205], [8.715, 9.322, 13.975], [8.181, 5.387, 16.572], [3.187, 1.073, 18.74], [3.875, 5.751, 14.453], [5.05, 9.674, 12.37], [0.861, 9.48, 16.201], [6.947, 8.727, 16.133], [0.838, 6.871, 17.812], [8.297, 6.507, 15.148]]}, "structure_after_r2SCAN": {"cell_angstrom": [10.5, 10.5, 29.0], "elements": "O Si Si O O Si Si O O Si O O O O O O Si Si O O O O O Si O O O O O Si O O Si Si Si O O O O O Si O Si O O Si O Si O O O O O O Si Si Si O Si O Si O O O O O Si Si Si O O O O O Hf O O O O O Hf O Hf O Hf O O O O Hf O O O O O Hf O Hf Hf O Hf O O Hf Hf O O O O Hf O O Hf O O Hf Hf O Hf Hf O Hf Hf O O O Hf O O O O Hf O Hf O O Hf Hf O O O O O O Ge Ge Ge O Ge O O O O O O O O O Ge O Ge Be Be O O O", "tags": "1000100101101101111100110000111110100111001011001001100111001011001001112222122121212212112222211222212112121122122112121111112121122112221111111111111111111111111111", "positions_angstrom": [[1.487, 2.564, 11.042], [0.858, 0.258, 6.793], [0.683, 7.931, 6.445], [0.767, 7.976, 8.076], [5.024, 2.692, 12.134], [5.648, 7.048, 6.7], [1.409, 3.101, 6.858], [3.903, 5.837, 12.529], [6.904, 7.275, 5.648], [2.189, 0.722, 14.311], [1.52, 7.46, 12.633], [8.52, 2.298, 8.321], [4.527, 0.21, 11.394], [7.878, 3.849, 15.214], [2.857, 6.079, 8.165], [2.296, 8.524, 15.672], [0.966, 6.027, 11.991], [4.955, 1.622, 10.856], [8.615, 7.943, 11.324], [1.822, 9.047, 10.534], [10.346, 3.455, 6.6], [1.143, 9.414, 5.911], [2.004, 2.174, 13.603], [8.479, 9.253, 10.429], [4.306, 6.373, 6.044], [8.108, 4.556, 7.099], [7.948, 8.412, 7.732], [8.141, 2.042, 5.848], [8.42, 10.463, 11.477], [7.596, 2.564, 9.632], [9.889, 5.788, 12.12], [1.44, 6.17, 10.431], [4.66, 6.971, 11.672], [8.178, 8.204, 6.112], [7.507, 2.382, 15.771], [1.36, 10.481, 8.316], [1.685, 6.778, 5.917], [3.797, 1.972, 9.769], [6.949, 9.301, 9.749], [3.987, 8.432, 12.203], [8.206, 0.493, 6.401], [6.148, 6.028, 7.848], [8.602, 2.742, 12.443], [6.993, 0.261, 7.496], [1.588, 4.653, 12.626], [2.297, 8.805, 12.092], [1.627, 2.932, 8.445], [8.802, 3.104, 6.924], [9.843, 9.456, 9.597], [5.395, 8.51, 7.429], [6.852, 3.969, 9.35], [8.672, 2.705, 10.834], [4.067, 6.834, 10.192], [9.749, 0.4, 6.915], [2.838, 5.842, 6.571], [2.496, 2.914, 9.814], [7.796, 10.362, 12.965], [6.22, 6.79, 11.813], [6.639, 9.308, 8.164], [1.596, 1.596, 6.225], [1.175, 3.091, 12.55], [2.412, 4.269, 6.285], [6.31, 9.818, 13.12], [6.398, 1.589, 10.084], [9.667, 7.594, 5.922], [8.064, 9.692, 5.406], [2.864, 5.857, 9.726], [0.899, 9.18, 9.166], [7.376, 5.182, 8.416], [8.305, 5.978, 9.46], [10.103, 2.965, 12.943], [3.208, 4.34, 10.066], [4.865, 6.486, 21.4], [4.535, 8.235, 23.211], [3.386, 9.986, 22.785], [7.344, 4.736, 23.164], [7.095, 4.716, 17.421], [9.788, 8.239, 23.208], [7.386, 9.989, 21.205], [2.166, 10.056, 13.119], [0.723, 1.236, 21.678], [3.558, 6.429, 17.189], [5.979, 4.735, 21.686], [8.587, 8.196, 19.44], [3.389, 2.985, 22.782], [2.092, 4.741, 23.161], [4.099, 3.186, 17.394], [7.392, 6.48, 21.203], [5.519, 10.076, 17.428], [7.185, 9.887, 19.072], [4.862, 2.986, 21.392], [4.861, 9.989, 21.4], [10.114, 6.489, 21.395], [2.09, 1.236, 23.151], [9.787, 4.741, 23.211], [2.278, 9.999, 19.115], [3.387, 8.354, 18.895], [8.642, 6.486, 22.788], [5.977, 1.238, 21.69], [9.785, 1.232, 23.206], [8.641, 2.987, 22.793], [3.439, 4.852, 19.225], [2.137, 2.99, 21.198], [2.443, 2.88, 18.95], [4.91, 4.968, 17.843], [7.393, 2.986, 21.207], [1.136, 1.242, 19.585], [10.113, 2.99, 21.403], [1.053, 2.816, 17.547], [10.272, 1.128, 17.178], [10.107, 9.986, 21.39], [7.346, 8.236, 23.157], [9.983, 8.319, 18.043], [2.137, 9.983, 21.198], [2.141, 6.486, 21.198], [7.384, 3.094, 19.029], [7.489, 6.488, 19.058], [4.532, 1.24, 23.21], [5.274, 8.193, 16.566], [3.389, 6.485, 22.786], [5.93, 6.788, 17.705], [4.719, 1.32, 16.766], [2.386, 6.655, 19.096], [7.419, 3.926, 12.682], [10.068, 8.572, 15.954], [8.966, 10.245, 18.069], [0.728, 4.74, 21.684], [6.694, 2.171, 17.206], [2.094, 8.238, 23.155], [6.073, 4.692, 19.566], [0.9, 8.212, 19.587], [8.64, 9.985, 22.787], [7.343, 1.24, 23.166], [8.09, 6.126, 11.398], [6.162, 8.278, 19.622], [4.534, 4.732, 23.205], [0.727, 8.24, 21.68], [5.975, 8.237, 21.686], [8.689, 6.778, 17.414], [6.494, 1.263, 19.586], [9.938, 4.619, 16.681], [9.232, 2.495, 18.449], [6.121, 2.034, 14.86], [0.968, 9.873, 17.562], [2.16, 6.879, 16.131], [8.54, 8.222, 15.117], [5.929, 3.248, 13.513], [5.026, 4.366, 14.543], [10.143, 4.093, 18.336], [0.95, 0.413, 15.339], [3.553, 0.767, 15.235], [0.947, 4.606, 19.438], [8.764, 4.771, 19.361], [8.828, 1.473, 15.88], [7.963, 1.492, 13.258], [2.408, 5.636, 14.937], [4.809, 7.188, 14.896], [8.758, 9.398, 13.852], [8.381, 5.313, 16.2], [3.414, 1.029, 18.396], [4.032, 5.778, 14.242], [5.058, 9.718, 12.323], [1.01, 9.414, 15.916], [7.089, 8.631, 15.995], [1.043, 6.779, 17.502], [8.398, 6.473, 14.802]]}, "run_times": ["melt and quench of 2 cells with the learned potential PET-MAD, 64 runs (166 atoms): 2,776 to 7,722 s each on 4 vCPUs (AMD EPYC, Intel Xeon).", "r²SCAN relaxation, 128 runs (166 atoms): 108 to 814 s each on 16 vCPUs (AMD EPYC, Intel Xeon).", "HSE06 single point, 4 runs (166 atoms): 473 to 689 s each on 16 vCPUs (AMD EPYC)."]}